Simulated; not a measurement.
{"formula": "K2PaSi3O9", "space_group": "P6_3/m", "property": "orbital make-up of the electronic states", "method": {"name": "r²SCAN, with Löwdin's projections of the states", "program": "our DFT code", "known_error": "In our tests on 61 crystals, our DFT code and VASP agreed within 0.05 eV on a centre and 1 point on a share nine times in ten, but another choice of orbitals often changes a share by 10 to 60% of itself, and typically moves a centre by 0.1 eV, or by 0.3 for an early metal's d and 0.7 for a metal's p."}, "notes": ["Our DFT code projects the states on free atoms' orbitals, made orthogonal by Löwdin's method, and our own script averages over energy, so counts and shares are approximate.", "A shell's centre is the mean energy of the middle 80% of its filled states, over all its element's atoms, and its marks are the means around their 10% and 90% points. Its count includes its share of the bonds, so a formally empty shell has one too.", "Energies are from the valence-band top, and states are counted down to −12 eV, or −17 for K 3p. A shell may have gaps between its marks, so its centre is a mean and needn't be a level. Weight in a distant band can pull a mark far out, and the centre too.", "In reality the 5f states of Pa are much changed by spin–orbit coupling and by correlation, which are left out, so their figures are only a rough guide.", "The shares of the highest filled and the lowest empty state are means over any states that are degenerate with them. Those within 0.3 eV can differ, since a flatter band nearby can outweigh that state.", "The d shell of Pa is wide enough to take in part of the neighbours' states, so its weight in the filled states can be too high.", "The remaining notes are on the crystal's structure and ground state.", "Few compounds of Pa have been made, so a missing competing phase is likelier than usual.", "A partly filled 5f shell has several states in r²SCAN, and a calculation can end in one that is up to 0.1 eV per atom above the lowest, with another gap and another ranking of the magnetic orders.", "r²SCAN puts the filled 5f levels of protactinium too high and the empty ones too low, so the real gap may be much wider than r²SCAN's, as it was by 1.5 to 2 eV in our tests of three dioxides.", "With spin–orbit coupling a gap in r²SCAN is usually too narrow, so it needn't be nearer the real one than the gap without.", "r²SCAN can choose the wrong magnetic order, or give one to a crystal that really has none."], "caution": "Some of these results are doubtful; see the notes after them.", "structure": {"cell": {"a": 7.114, "c": 10.549}, "sites": [["K", "4f", "1/3", "2/3", 0.0511], ["Pa", "2b", 0, 0, 0], ["Si", "6h", 0.3979, 0.1197, 0.25], ["O", "6h", 0.4808, 0.381, 0.25], ["O", "12i", 0.0108, 0.7411, 0.6208]], "relaxed_in": "r²SCAN", "starting_structure": "a guess, made by putting other elements into a known structure and scaling its cell"}, "values": {"filled_shells": {"K 3p": {"electrons_per_atom": 6.0, "centre_eV": -15.69, "lower_mark_eV": -15.8, "upper_mark_eV": -15.6}, "Pa 6d": {"electrons_per_atom": 1.4, "centre_eV": -6.91, "lower_mark_eV": -8.8, "upper_mark_eV": -5.3}, "Pa 5f": {"electrons_per_atom": 1.8, "centre_eV": -2.29, "lower_mark_eV": -6.8, "upper_mark_eV": 0.0}, "Si 3p": {"electrons_per_atom": 0.9, "centre_eV": -8.1, "lower_mark_eV": -10.5, "upper_mark_eV": -5.7}, "O 2p": {"electrons_per_atom": 5.0, "centre_eV": -6.33, "lower_mark_eV": -9.5, "upper_mark_eV": -4.6}}, "shares_within_0.3_eV_of_the_valence_band_top_percent": {"Pa 5f": 100}, "shares_within_0.3_eV_of_the_conduction_band_bottom_percent": {"Pa 5f": 4, "O 2p": 2, "Pa 6d": 1, "Si 3p": 1, "the rest": 93}, "shares_of_the_highest_filled_state_percent": {"Pa 5f": 100}, "shares_of_the_lowest_empty_state_percent": {"Pa 6d": 1, "O 2p": 1, "the rest": 98}}, "ground_state": {"method": "r²SCAN", "program": "our DFT code", "energy_above_hull_meV_per_atom": 0, "magnetic_order": "antiferromagnetic", "kind_of_order_is_decided_in_this_method": false}, "notes_on_the_results": {"notes": ["What a shell has below the lowest energy that is counted, as in the 2s bands of N, O and F, is left out, so its count can be short. That limit may run through a band here, so the marks and centres of Si 3p may depend on it.", "The highest energy at which K 3p holds most of the states is −15.59 eV, and the next band begins 4.00 eV above that.", "The rest of the states lies in shells that aren't named, such as most elements' outer s, or in no orbital, as between the atoms. At the conduction-band bottom it is so large that the named shells are a poor description. Most metals' empty p shells aren't projected on, so their neighbours' counts and shares take in part of that weight.", "The remaining notes are on the crystal's structure and ground state.", "The ground state's moments on protactinium are the spins alone, without the orbital moments that spin–orbit coupling brings. The real moments on protactinium, and their order, may be quite different, or they may vanish.", "The magnetic order is undecided, since the lowest states are too close to rank with confidence."]}, "run_times": {"this_property": ["Our DFT code, r²SCAN single point with density of states (30 atoms, 48 k-points, 486-point k-mesh for the density of states, spin-polarised): 2.5 min on 16 vCPUs (Intel Xeon)."]}}